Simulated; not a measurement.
{"formula": "K3MgPu2O9", "space_group": "Cm", "property": "Bader charges", "method": {"name": "r²SCAN+U (U = 1 eV on Pu), with Bader's analysis of the density", "program": "our DFT code", "known_error": "In our tests on over 100 crystals, our DFT code's and VASP's mean charges of an element differed by 0.01 e in the median, and by about 0.3 e at most, in perchlorates, where our DFT code's match a calculation with all the electrons."}, "notes": ["Sites are numbered by element in the order of the structure's list, and are given only where an element's atoms differ by 0.05 e or more.", "A Bader charge is not an oxidation state: in a salt it's usually smaller, and in an alloy it also counts how the atoms share the space.", "Our own script averages the atoms' charges, and gives any maximum of the density on a bond between two like atoms of a non-metal or metalloid to those atoms.", "The values leave out spin–orbit coupling.", "The remaining notes are on the crystal's structure and ground state.", "With spin–orbit coupling a gap in r²SCAN+U is usually too narrow, so it needn't be nearer the real one than the gap without.", "r²SCAN+U can choose the wrong magnetic order, or give one to a crystal that really has none.", "With a U, an order of the f orbitals can distort a crystal far more than it really does."], "caution": "The crystal's structure or ground state is in some doubt; see the notes after the results.", "structure": {"cell": {"a": 10.157, "b": 5.829, "c": 7.186, "beta": 90.15}, "sites": [["K", "2a", 0, 0, 0], ["K", "2a", 0.3318, 0, 0.3181], ["K", "2a", 0.6656, 0, 0.658], ["Mg", "2a", 0.6663, 0, 0.163], ["Pu", "2a", 0.3324, 0, 0.8341], ["Pu", "2a", 0.9982, 0, 0.4808], ["O", "2a", 0.1726, 0, 0.6656], ["O", "2a", 0.4908, 0, 0.9872], ["O", "2a", 0.8353, 0, 0.3308], ["O", "4b", 0.0811, 0.2427, 0.3288], ["O", "4b", 0.2523, 0.2411, 0.9866], ["O", "4b", 0.4155, 0.2472, 0.6642]], "relaxed_in": "r²SCAN+U (U = 1 eV on Pu)", "starting_structure": "a calculated one from the Alexandria database"}, "values": {"mean_charges_e": {"K": 0.85, "Mg": 1.78, "Pu": 2.7, "O": -1.08}, "charges_of_unlike_sites_e": {"Pu1": 2.74, "Pu2": 2.66, "O1": -1.04, "O2": -1.06, "O3": -1.13, "O4": -1.13, "O5": -1.07, "O6": -1.05}, "mean_basin_volumes_Å3": {"K": 17.1, "Mg": 5.0, "Pu": 13.3, "O": 14.4}}, "ground_state": {"method": "r²SCAN+U", "program": "our DFT code", "energy_above_hull_meV_per_atom": 77, "magnetic_order": "ferrimagnetic", "kind_of_order_is_decided_in_this_method": false}, "notes_on_the_results": {"notes": ["The remaining notes are on the crystal's structure and ground state.", "The crystal's structure is within 0.1 Å of space group P-3m1.", "The crystal's relaxation began in space group P-3m1 with 15 atoms in the primitive cell, and didn't keep that symmetry.", "The ground state's moments on plutonium are the spins alone, without the orbital moments that spin–orbit coupling brings. The real moments on plutonium, and their order, may be quite different, or they may vanish.", "The magnetic order is undecided, since the lowest states are too close to rank with confidence."]}, "run_times": {"this_property": ["Our DFT code, r²SCAN+U single point with Bader charges (15 atoms, 240 k-points, spin-polarised): 55 s on 16 vCPUs (Intel Xeon)."]}}